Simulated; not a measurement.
{"formula": "Tl2CoGeO6", "space_group": "R3", "property": "effective masses", "method": {"name": "r²SCAN+U without spin–orbit coupling or phonons, as the bare bands' conductivity masses, averaged over each edge's carriers at 300 K", "program": "The DFT code and BoltzTraP2 26.3.1", "known_error": "We have no test on magnets, whose masses depend strongly on the functional and the U."}, "notes": ["A carrier's mass is the harmonic mean over directions.", "The distance to the next band is the least at one k-point, among the states within 0.1 eV of the edge.", "The masses are averaged over magnetic domains.", "The moments are held in their order, which a real crystal may have lost at 300 K. Another order, even of nearly the same energy, can halve or double a heavy mass.", "These masses can depend strongly on the U, and with the same U two codes differed by a quarter in one of our tests. Real carriers in such a crystal may hop as small polarons, which are left out.", "The remaining notes are on the crystal's structure and ground state.", "In our tests on oxides, the gap in r²SCAN with a U missed measured ones by 0.5 eV on average, and was about as often too wide as too narrow.", "r²SCAN+U can choose the wrong magnetic order, or give one to a crystal that really has none."], "caution": "Some of these results are doubtful; see the notes after them.", "values": {"electron_mass_mₑ": 0.21, "electron_masses_by_direction_mₑ": {"in the ab plane": 0.2, "along c": 0.23}, "electron_density_of_states_mass_mₑ": 0.21, "effective_density_of_conduction_states_at_300_K_per_cm3": 2.3e+18, "distance_to_the_next_conduction_band_of_its_spin_eV": 2.02, "hole_mass_mₑ": 2.7, "hole_masses_by_direction_mₑ": {"in the ab plane": 2.3, "along c": 4.1}, "hole_density_of_states_mass_mₑ": 3.6, "effective_density_of_valence_states_at_300_K_per_cm3": 1.7e+20, "distance_to_the_next_valence_band_of_its_spin_eV": 0.1}, "structure": {"cell": {"a": 5.396, "c": 13.636}, "sites": [["Tl", "3a", 0, 0, 0], ["Tl", "3a", 0, 0, 0.4994], ["Co", "3a", 0, 0, 0.2334], ["Ge", "3a", 0, 0, 0.7291], ["O", "9b", 0.0113, 0.4011, 0.4689], ["O", "9b", 0.0755, 0.7107, 0.308]], "relaxed_in": "r²SCAN+U (U = 2.3 eV on Co)", "starting_structure": "a calculated one from the Alexandria database"}, "ground_state": {"method": "r²SCAN+U", "program": "dft", "energy_above_hull_meV_per_atom": 47, "magnetic_order": "antiferromagnetic"}, "notes_on_the_results": {"notes": ["The gap of these bands, 0.32 eV, is well under HSE06's, 0.97, but HSE06 can overstate the gaps of such compounds, so either may be the nearer.", "The real crystal may be a metal, without these band edges.", "The magnetic cell is twice as large as the crystal's primitive cell. That folds the bands, so the next band can be the same one, brought from another wavevector."]}, "run_times": {"this_property": ["r²SCAN+U single point with band energies, 5 runs (20 atoms, 200 k-points, spin-polarised): from 2.1 min (bands at 122 k-points) to 3.5 min (bands at 320 k-points) on 16 vCPUs (Intel Xeon), summing to 13 min.", "BoltzTraP2, band interpolation and Boltzmann transport (20 atoms, 8 bands, 537 irreducible k-points): 12 s on 4 vCPUs (AMD EPYC).", "Together these used 3.6 vCPU-hours."]}}